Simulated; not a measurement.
{"formula": "PrCo2As2", "space_group": "I4/mmm", "property": "electric field gradients and quadrupole couplings", "method": {"name": "r²SCAN", "program": "our DFT code", "known_error": "In our tests on 74 crystals, none a known magnet or with a U, 83 quadrupole couplings lay typically 10% from the measured ones, but small ones can be far off, and in four salts with nearly degenerate d orbitals Fe's Mössbauer splittings were mostly 1.6 to 3 times too large."}, "notes": ["The gradients are for atoms at rest. Vzz is the tensor's principal value of largest size. A coupling is the size of eQVzz/h, for the isotope's tabulated quadrupole moment Q (Stone, IAEA, INDC(NDS)-0833, 2021).", "The gradients are those of the magnetic state, whose order, uneven filling of the orbitals or slight distortion can give a site a gradient or an asymmetry that the structure's symmetry forbids. Where it makes a site's atoms differ, the largest is given. An NQR line leaves out the hyperfine field of that order, which would split it.", "In our tests on five metals of lanthanides with 4f in the core, each relaxed in both codes, our DFT code's and VASP's gradients at atoms other than the lanthanide and Pt differed by up to a quarter, and small ones and their asymmetries by more.", "Any hyperfine field from the 4f moments of Pr is left out.", "The remaining notes are on the crystal's structure and ground state.", "Pr is calculated as trivalent, with its 4f electrons held in the core, so their moment and levels are left out. Its PAW file is pslibrary's, regenerated with an added f projector that was set by agreement with VASP.", "r²SCAN puts the magnetic metals Cr, Fe and Co too low in energy beside many of their compounds, so one that has been made can seem unstable, most of all where that element is among its competing phases.", "r²SCAN can give a metal moments that are too large, or that the real one lacks, and can choose the wrong order."], "caution": "Some of these results are doubtful; see the notes after them.", "values": {"sites": {"Pr": {"Vzz_1e21_V_per_m2": null}, "Co": {"Vzz_1e21_V_per_m2": -3.0, "asymmetry": 0.0, "isotope": "59Co", "quadrupole_coupling_size_MHz": 30.5, "highest_NQR_line_MHz": 6.53}, "As": {"Vzz_1e21_V_per_m2": 12.9, "asymmetry": 0.0, "Vzz_axis": "along c", "isotope": "75As", "quadrupole_coupling_size_MHz": 96.9, "highest_NQR_line_MHz": 48.5}}}, "structure": {"cell": {"a": 4.049, "c": 10.242}, "sites": [["Pr", "2a", 0, 0, 0], ["Co", "4d", 0, 0.5, 0.25], ["As", "4e", 0, 0, 0.3617]], "relaxed_in": "r²SCAN", "starting_structure": "a calculated one from the Materials Project"}, "ground_state": {"method": "r²SCAN", "program": "our DFT code", "energy_above_hull_meV_per_atom": 65, "magnetic_order_without_4f_moments": "ferromagnetic", "kind_of_order_is_decided_in_this_method": false}, "notes_on_the_results": {"notes": ["In 10²¹ V/m², Vzz comes out as −2.37 (asymmetry 0.00) at Pr. That isn't given as a value, since the 4f electrons are frozen as a round shell, which leaves out their own gradient.", "By Löwdin's projections, As's p orbital along the axis of Vzz holds 1.14 electrons, and the two across it 1.31 each on average. These counts move charge from anions to cations, so they compare only between sites with like neighbours, and to about 0.03 electron. In our tests an imbalance of under 0.2 electron followed the gradient poorly.", "At Co, a coarser mesh of k-points may change the gradient by up to a quarter, or by 0.04 × 10²¹ V/m² where it is small.", "The remaining notes are on the crystal's structure and ground state.", "Learned potentials relaxed some other structures of this formula and put them higher, and DFT didn't calculate them, so one may still be lower.", "The magnetic order is undecided, since the lowest states are too close to rank with confidence."]}, "run_times": {"this_property": ["Our DFT code, r²SCAN single point with electric field gradients (5 atoms, 4,608 k-points, spin-polarised): 39 s on 16 vCPUs (AMD EPYC).", "Our DFT code, r²SCAN single point with electric field gradients (5 atoms, 2,304 k-points, spin-polarised): 76 s on 4 vCPUs (AMD EPYC).", "Our DFT code, r²SCAN single point (5 atoms, 1,152 k-points, spin-polarised): 35 s on 4 vCPUs (AMD EPYC).", "Together these used 18 vCPU-minutes."]}}